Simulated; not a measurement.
{"formula": "KAgThCl6", "space_group": "P-31c", "property": "orbital make-up of the electronic states", "method": {"name": "r²SCAN+rVV10, with Löwdin's projections of the states", "program": "our DFT code", "known_error": "In our tests on 61 crystals, our DFT code and VASP agreed within 0.05 eV on a centre and 1 point on a share nine times in ten, but another choice of orbitals often changes a share by 10 to 60% of itself, and typically moves a centre by 0.1 eV, or by 0.3 for an early metal's d and 0.7 for a metal's p."}, "notes": ["Our DFT code projects the states on free atoms' orbitals, made orthogonal by Löwdin's method, and our own script averages over energy, so counts and shares are approximate.", "A shell's centre is the mean energy of the middle 80% of its filled states, over all its element's atoms, and its marks are the means around their 10% and 90% points. Its count includes its share of the bonds, so a formally empty shell has one too.", "Energies are from the valence-band top, and states are counted down to −12 eV, or −17 for K 3p, Th 6d and Cl 3p. A shell may have gaps between its marks, so its centre is a mean and needn't be a level. Weight in a distant band can pull a mark far out, and the centre too.", "The shares of the highest filled and the lowest empty state are means over any states that are degenerate with them. Those within 0.3 eV can differ, since a flatter band nearby can outweigh that state.", "In reality the 5f states of Th are much changed by spin–orbit coupling and by correlation, which are left out, so their figures are only a rough guide.", "The rest of the states lies in shells that aren't named, such as most elements' outer s, or in no orbital, as between the atoms. Most metals' empty p shells aren't projected on, so their neighbours' counts and shares take in part of that weight.", "The d shell of Th is wide enough to take in part of the neighbours' states, so its weight in the filled states can be too high.", "The f shell of Th is empty in the free atom, so its count is mixed in from other states, and its weight in the filled states depends much on the projection.", "r²SCAN puts the empty f levels of Th too low, so their share of the lowest empty states can be too high.", "These states are calculated without spin–orbit coupling, which would split Th 5f and Th 6d.", "The remaining notes are on the crystal's structure and ground state.", "Another structure of this formula, one from our own calculations in space group P-3, lies 55 meV per atom below the crystal.", "r²SCAN+rVV10 puts Cu's and Ag's filled d levels too high, so such a compound's gap is typically 1 to 2 eV too narrow, and can close.", "With spin–orbit coupling a gap in r²SCAN+rVV10 is usually too narrow, so it needn't be nearer the real one than the gap without."], "values": {"filled_shells": {"K 3p": {"electrons_per_atom": 6.0, "centre_eV": -11.98, "lower_mark_eV": -12.0, "upper_mark_eV": -12.0}, "Ag 4d": {"electrons_per_atom": 9.9, "centre_eV": -1.38, "lower_mark_eV": -3.1, "upper_mark_eV": 0.0}, "Th 6d": {"electrons_per_atom": 2.0, "centre_eV": null, "lower_mark_eV": null, "upper_mark_eV": -2.2}, "Th 5f": {"electrons_per_atom": 0.6, "centre_eV": -1.96, "lower_mark_eV": -2.7, "upper_mark_eV": -1.1}, "Cl 3p": {"electrons_per_atom": 5.4, "centre_eV": -2.33, "lower_mark_eV": -3.4, "upper_mark_eV": -1.1}}, "shares_within_0.3_eV_of_the_valence_band_top_percent": {"Ag 4d": 54, "Cl 3p": 43, "Th 5f": 1, "Th 6d": 1, "the rest": 1}, "shares_within_0.3_eV_of_the_conduction_band_bottom_percent": {"Th 5f": 95, "Cl 3p": 2, "the rest": 2}, "shares_of_the_highest_filled_state_percent": {"Ag 4d": 53, "Cl 3p": 44, "Th 6d": 1, "Th 5f": 1, "the rest": 1}, "shares_of_the_lowest_empty_state_percent": {"Th 5f": 98, "the rest": 1}}, "structure": {"cell": {"a": 6.924, "c": 13.475}, "sites": [["K", "2b", 0, 0, 0], ["Ag", "2c", "1/3", "2/3", 0.25], ["Th", "2d", "2/3", "1/3", 0.25], ["Cl", "12i", 0.0058, 0.3624, 0.6335]], "relaxed_in": "r²SCAN+rVV10", "starting_structure": "a calculated one from the Alexandria database"}, "ground_state": {"method": "r²SCAN+rVV10", "program": "our DFT code", "energy_above_hull_meV_per_atom": 63, "magnetic_order": "none"}, "notes_on_the_results": {"notes": ["Part of Th 6d lies far down, among the s bands, which pull its lower mark down to −14.6 eV, and can pull its centre too, which comes out at −4.82 eV, so neither is given as a value.", "The highest energy at which K 3p holds most of the states is −11.96 eV, and the next band begins 8.30 eV above that."]}, "run_times": {"this_property": ["Our DFT code, r²SCAN+rVV10 single point with density of states (18 atoms, 75 k-points, 500-point k-mesh for the density of states): 54 s on 16 vCPUs (Intel Xeon)."]}}